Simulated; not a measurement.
{"formula": "Rb2BiScTe4", "space_group": "P2/m", "property": "band gap", "method": {"name": "HSE06, without phonons or spin–orbit coupling, but for the values that name the coupling", "program": "dft", "known_error": "In our tests on 56 compounds of Tl, Pb or Bi, HSE06 without spin–orbit coupling missed the measured gap by 0.5 eV on average, and was usually too wide."}, "notes": ["The change that spin–orbit coupling makes to the gap is from HSE06 made self-consistent with it.", "In our tests on 16 gaps under 4 eV, HSE06 with the coupling was 0.2 eV narrower than measured on average, and it can be 1 eV narrower in an ionic crystal.", "Coordinates of k are in the reciprocal axes of the conventional cell."], "structure": {"cell": {"a": 7.75, "b": 4.424, "c": 8.776, "beta": 106.65}, "sites": [["Rb", "1a", 0, 0, 0], ["Rb", "1e", 0.5, 0.5, 0], ["Bi", "1f", 0, 0.5, 0.5], ["Sc", "1g", 0.5, 0, 0.5], ["Te", "2m", 0.2492, 0, 0.7001], ["Te", "2n", 0.2825, 0.5, 0.3065]], "relaxed_in": "r²SCAN+rVV10", "starting_structure": "a calculated one from the Alexandria database"}, "values": {"band_gap_eV": 2.11, "gap_type": "indirect", "valence_top_at": "zone-boundary point k = (0.5, 0, 0)", "conduction_bottom_at": "zone-boundary point k = (0, 0, 0.5)", "least_direct_gap_eV": 2.16, "least_direct_gap_at": "zone-boundary point k = (0.5, 0, 0)", "band_gap_with_spin_orbit_eV": 1.37, "gap_type_with_spin_orbit": "direct, or nearly so", "least_direct_gap_with_spin_orbit_eV": 1.37}, "ground_state": {"method": "r²SCAN+rVV10", "program": "dft", "energy_above_hull_meV_per_atom": 7, "band_gap_eV": 1.77, "band_gap_with_spin_orbit_eV": 1.16, "magnetic_order": "none"}, "run_times": {"this_property": ["HSE06 single point with band energies, 2 runs (8 atoms): 11 s (18 k-points, bands at 2 k-points) and 29 s (45 k-points, bands at 9 k-points) on 16 vCPUs (Intel Xeon).", "HSE06+SOC single point with band energies (8 atoms, 18 k-points, bands at 2 k-points): 2.8 min on 16 vCPUs (Intel Xeon).", "Together these used 55 vCPU-minutes."]}}